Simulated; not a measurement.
{"formula": "NaTlSnF6", "space_group": "P312", "property": "spin–orbit splittings at the band edges", "method": {"name": "r²SCAN with spin–orbit coupling", "program": "dft", "known_error": "In our tests on 11 semiconductors with no atom heavier than tellurium, r²SCAN's split-off energies were typically 5% under the measured ones (in Carrier and Wei, arXiv:cond-mat/0403409), while its gaps are usually too narrow, and its spin splittings have had only one test against measurement (Sakano et al., arXiv:1205.3005)."}, "notes": ["The bands, and so the gap, were made self-consistent with spin–orbit coupling, with no atom moved.", "Coordinates of k are in the reciprocal axes of the conventional cell.", "The remaining notes are on the crystal's structure and ground state.", "Without spin–orbit coupling, the gap in r²SCAN of a halide of Tl or Pb is typically about 10% too narrow."], "values": {"r²SCAN_gap_without_the_coupling_eV": 4.76, "r²SCAN_gap_with_the_coupling_eV": 4.68, "valence_top_at": "near k = (0.33, 0.33, 0.21)", "conduction_bottom_at": "near k = (0.02, 0, 0.5)", "valence_spin_splitting_meV": 1, "conduction_spin_splitting_meV": 8, "conduction_spin_splitting_coefficient_α_eV_Å": 0.15}, "structure": {"cell": {"a": 5.799, "c": 5.713}, "sites": [["Na", "1a", 0, 0, 0], ["Tl", "1d", "1/3", "2/3", 0.5], ["Sn", "1e", "2/3", "1/3", 0], ["F", "6l", 0.3745, 0.0621, 0.8054]], "relaxed_in": "r²SCAN", "starting_structure": "a calculated one from the Alexandria database"}, "ground_state": {"method": "r²SCAN", "program": "dft", "energy_above_hull_meV_per_atom": 23, "magnetic_order": "none"}, "notes_on_the_results": {"notes": ["Without the coupling, neither edge is a threefold level that lies clear of the other bands, so no split-off energy is given.", "Spins at the valence edge: the band's two branches lie 1.2 meV apart. The edge is a valley away from the k-points at which time reversal makes them meet, so it has no linear coefficient.", "Spins at the conduction edge: the band's two branches lie 7.8 meV apart. The edge lies 0.026 Å⁻¹ from A, where time reversal makes them meet, and under 1 meV lower than the band there. Near A they part by 2αk, with a linear coefficient α of 0.15 eV Å across [0 0 1] and next to nothing along it. The spins point towards the point or away from it, in a radial pattern. Their component along any one axis makes up at most 50% of their squared length, with each direction of k weighted by its splitting squared. Rashba's pattern makes up 0% of the spins' squared length, with the same weights."]}, "run_times": {"this_property": ["r²SCAN+SOC single point with band energies (9 atoms, 4×4×4 k-mesh, with a search for the band edges over many further k-points): 9 s on 16 vCPUs (AMD EPYC)."]}}